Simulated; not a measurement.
{"formula": "Nb2FePd9", "space_group": "P4/mmm", "property": "orbital make-up of the electronic states", "method": {"name": "r²SCAN, with Löwdin's projections of the states", "program": "our DFT code", "known_error": "In our tests on 61 crystals, our DFT code and VASP agreed within 0.05 eV on a centre and 1 point on a share nine times in ten, but another choice of orbitals often changes a share by 10 to 60% of itself, and typically moves a centre by 0.1 eV, or by 0.3 for an early metal's d and 0.7 for a metal's p."}, "notes": ["Our DFT code projects the states on free atoms' orbitals, made orthogonal by Löwdin's method, and our own script averages over energy, so counts and shares are approximate.", "A shell's centre is the mean energy of the middle 80% of its filled states, over all its element's atoms, and its marks are the means around their 10% and 90% points. Its count includes its share of the bonds, so a formally empty shell has one too.", "Energies are from the Fermi level, and states are counted down to −12 eV, or −17 for Nb 4d. A shell may have gaps between its marks, so its centre is a mean and needn't be a level. Weight in a distant band can pull a mark far out, and the centre too.", "Densities of states are of both spins, and are converged to about 5%, except beside narrow peaks and in dips. Those at the Fermi level are averaged over about 0.1 eV, so beside a steep edge they take in its tail.", "The rest of the states lies in shells that aren't named, such as most elements' outer s, or in no orbital, as between the atoms. Most metals' empty p shells aren't projected on, so their neighbours' counts and shares take in part of that weight.", "The remaining notes are on the crystal's structure and ground state.", "r²SCAN puts the magnetic metals Cr, Fe and Co too low in energy beside many of their compounds, so one that has been made can seem unstable, most of all where that element is among its competing phases.", "r²SCAN can give a metal moments that are too large, or that the real one lacks, and can choose the wrong order."], "caution": "The crystal's structure or ground state is in some doubt; see the notes after the results.", "values": {"filled_shells": {"Nb 4d": {"electrons_per_atom": 4.0, "centre_eV": -3.67, "lower_mark_eV": -6.0, "upper_mark_eV": -0.9}, "Fe 3d": {"electrons_per_atom": 6.4, "centre_eV": -3.71, "lower_mark_eV": -5.5, "upper_mark_eV": -0.9}, "Pd 4d": {"electrons_per_atom": 9.2, "centre_eV": -3.74, "lower_mark_eV": -5.7, "upper_mark_eV": -1.7}}, "states_at_the_fermi_level_per_eV_per_atom": 0.3, "mean_states_per_eV_per_atom_in_ranges_from_the_fermi_level": {"−1.5 to 0 eV": 0.57, "−0.3 to 0 eV": 0.28, "0 to 0.3 eV": 0.87, "0 to 1.5 eV": 1.08}, "shares_at_the_fermi_level_percent": {"Nb 4d": 53, "Pd 4d": 24, "Fe 3d": 10, "the rest": 12}, "states_at_the_fermi_level_per_eV_per_atom_of_its_element": {"Nb 4d": 0.96, "Fe 3d": 0.38, "Pd 4d": 0.097}}, "structure": {"cell": {"a": 3.92, "c": 11.749}, "sites": [["Nb", "2g", 0, 0, 0.3249], ["Fe", "1a", 0, 0, 0], ["Pd", "1c", 0.5, 0.5, 0], ["Pd", "2e", 0, 0.5, 0.5], ["Pd", "2h", 0.5, 0.5, 0.3354], ["Pd", "4i", 0, 0.5, 0.1676]], "relaxed_in": "r²SCAN", "starting_structure": "a calculated one from the Alexandria database"}, "ground_state": {"method": "r²SCAN", "program": "our DFT code", "energy_above_hull_meV_per_atom": 27, "magnetic_order": "antiferromagnetic"}, "notes_on_the_results": {"notes": ["Within 1.5 eV of the Fermi level the density of states, per eV and atom and averaged over about 0.1 eV, is highest (1.69) at +0.40 eV. It stays above half of that from +0.12 to +0.97 eV. Within 1.5 eV of the Fermi level it is lowest (0.16) at −0.55 eV.", "The remaining notes are on the crystal's structure and ground state.", "In its magnetic order, a distortion strains the crystal by up to 0.4%, which is averaged out in the structure that is given."]}, "run_times": {"this_property": ["Our DFT code, r²SCAN single point with density of states (24 atoms, 225 k-points, 1,377-point k-mesh for the density of states, spin-polarised): 3.3 min on 16 vCPUs (AMD EPYC)."]}}